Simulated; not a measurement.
{"formula": "MgZnO2", "space_group": "Pmc2_1", "property": "point defect", "of": {"defect": "interstitial O"}, "method": {"name": "r²SCAN supercell at one k-point, searched from several starting structures in PBEsol, corrected for its size, and set against HSE06's band edges", "program": "VASP 6.6.1, with our DFT code for the band edges and the permittivity, and pydefect 0.10.1 for the correction", "known_error": "This sort of defect wasn't checked systematically, but donors' levels deeper than 0.1 eV were 0.4 eV from measured ones on average, and anion vacancies' 0.6 eV; formation energies were 0.5 eV off for Schottky and Frenkel pairs, nearly all in halides, and a like calculation of neutral oxygen vacancies was 0.8 eV off."}, "notes": ["Charges from +2 to −2 were calculated, in a supercell of 64 atoms whose images lie 10.0 Å apart. There, at one mean-value k-point, away from Γ, VASP relaxed 33 defect structures with PBEsol, and then, with r²SCAN, the best at each charge that the defect held. A relaxation stops, often at its first step in the second functional, once it is predicted to gain under 4 meV more in the first or 8 meV in the second, and that gain is counted. One that runs out of steps may have up to 50 meV left. The size correction (after Kumagai and Oba) uses a static permittivity of 6.5 to 7.7 by axis.", "The remaining notes are on the crystal's structure and ground state.", "The gap in r²SCAN is typically 20 to 30% too narrow, by our tests."], "caution": "Some of these results are doubtful; see the notes after them.", "values": {"host_band_gap_eV": 3.86, "stable_charges": [1, 0, -2], "further_charges_may_be_stable": true, "transition_levels": [{"charges": "+1/0", "above_valence_band_eV": 0.71, "below_conduction_band_eV": 3.15}, {"charges": "0/-2", "above_valence_band_eV": 3.03, "below_conduction_band_eV": 0.83}], "formation_energy_with_fermi_level_at_valence_band_top_eV": {"+1": 1.76, "0": 2.47, "-2": 8.53}, "formation_energy_with_fermi_level_in_mid_gap_eV": 2.47, "growth_for_these_energies": {"favours_the_defect": "most", "chemical_potentials_from_elements_at_0_K_eV": {"O": -1.1}, "in_equilibrium_with": ["the phases into which the crystal would decompose, in its place", "O₂ gas at 1000 K and 1 bar"]}, "opposite_growth": {"chemical_potentials_from_elements_at_0_K_eV": {"O": -3.27}, "in_equilibrium_with": ["the phases into which the crystal would decompose, in its place", "elemental Zn", "solid MgO from the Materials Project"], "adds_to_formation_energy_eV": 2.17}, "unpaired_electrons": {"+1": 1, "0": 0, "-2": 0}}, "structure": {"cell": {"a": 3.265, "b": 5.614, "c": 5.153}, "sites": [["Mg", "2a", 0, 0.1706, 0], ["Zn", "2b", 0.5, 0.3329, 0.5002], ["O", "2a", 0, 0.1638, 0.6163], ["O", "2b", 0.5, 0.3324, 0.1146]], "relaxed_in": "r²SCAN", "starting_structure": "an ordered model of a disordered alloy, made by putting other elements into a structure from the Materials Project or the Crystallography Open Database and relaxing it with the learned potential PET-OMat"}, "ground_state": {"method": "r²SCAN", "program": "our DFT code", "energy_above_hull_meV_per_atom": 51, "magnetic_order": "none"}, "notes_on_the_results": {"notes": ["Aligned by the mean electrostatic potential, HSE06's valence-band top lies 0.91 eV below r²SCAN's, and its conduction-band bottom 0.29 eV above r²SCAN's, whose gap is 2.66 eV with the supercell's settings. Unless it is said below, a deep level stays put while those edges move, so its depth changes by that edge's shift.", "With r²SCAN, VASP also ran the states that are stable or nearly so in a larger supercell, of 160 atoms whose images lie 13.1 Å apart, but at a charge of +2, a carrier that was held in the first cell didn't stay localised there. So they all keep the first cell's energies, of which that state's is less sure than usual.", "The level (0/−2) takes more than one electron at once, but there the charge −1 lies 0.03 eV higher with its hole self-trapped (and its self-interaction taken out), so near that a negative U isn't shown.", "At a charge of −2, it has 1 Zn at 1.91 Å and 4 Mg at 2.12 Å, and one O atom has moved 0.9 Å away from it. At a charge of 0, it has 1 O at 1.55 Å, and one O atom has moved 0.8 Å away from it. At a charge of +1, with one unpaired electron and 62% of the atoms' spin on two O, it has 1 O at 1.41 Å, and one O atom has moved 0.8 Å away from it.", "At a charge of +2 it or the atoms near it can rearrange, but the best such structure that was found misses being stable by 0.12 eV where it comes nearest: it has 1 O at 1.41 Å, and one O atom has moved 0.7 Å away from it.", "These energies put the crystal 51 meV per atom above its competing phases of other formulas, so it is taken as level with them, which narrows the chemical potentials' range or fixes them. From its element at 0 K, whatever else that would form, it costs 1.10 eV less.", "The following capture's numbers are only for information, and aren't settled, since one of its two states is never stable. At a charge of −1 the defect can capture an electron from the conduction-band bottom, which frees 0.86 eV. The atoms then move, by 2.0 amu^½ Å in mass-weighted distance, and give 1.14 eV to phonons, which is more than that, so it gives off no light. Of that relaxation, 0.38 eV is the correction for the cell's size, mostly for the ions' polarisation beyond it. The motion and its forces are only those within the cell. By the forces that set off that motion, the phonons' mean energy is 59 meV, and so the Huang–Rhys factor is 19. The two states' parabolas cross 0.02 eV up, which is the classical barrier to capture without light. Any error in HSE06's gap passes into these energies. This capture is at the level (−1/−2), 3.00 eV above the valence-band top and 0.86 eV below the conduction-band bottom. That isn't among the levels above, since the state at a charge of −1 misses being stable by 0.03 eV where it comes nearest. In that state the hole traps itself. It is shared by two O, which close from 2.52 to 2.23 Å and hold 42% and 34% of its orbital.", "These numbers aren't settled, and are only for information. With the Fermi level at the valence-band top, the formation energy came out at 1.88 eV at a charge of +2.", "With the Fermi level at the valence-band top, the formation energy is 5.53 eV at a charge of −1. By these runs that charge is never stable.", "O₂ is taken as no richer than at 1000 K and 1 bar, and all else is at 0 K. No growth is in equilibrium with so unstable a crystal. Its own atoms' chemical potentials are on average 0.05 eV higher than those that are used, and one element's may be several times that, which would shift the formation energies, but not the levels.", "The level (+1/0) lies inside r²SCAN's own valence band, and would leave the gap if it moved with that edge to HSE06's. Each charge's spin was chosen in PBEsol, at a k-point that splits degenerate levels, so a higher one may be the true one. Only its likeliest places were calculated, so a lower one may have been missed. Only the nearest neighbours are listed, so longer bonds may be left out. HSE06 often makes so wide a gap too narrow, by a few tenths of an eV or, in the widest, by over 2 eV, so levels may lie further from one edge or both than is given, and one just inside the true gap may be missed. The edges' error also passes into the formation energies of charged states, and of those with a shallow or localised carrier.", "Another form of this crystal is 1 meV per atom lower, so this one may be unstable to a distortion that this supercell can't hold."]}, "run_times": {"this_property": ["Our DFT code, r²SCAN single point (8 atoms, 90 k-points): 12 s on 4 vCPUs (Intel Xeon).", "Our DFT code, HSE06 single point with band energies (8 atoms, 108 k-points, bands at 4 k-points): 38 s on 16 vCPUs (AMD EPYC).", "Our DFT code, r²SCAN single point with band energies (8 atoms, 250 k-points, bands at 4 k-points): 14 s on 4 vCPUs (Intel Xeon).", "Our DFT code, r²SCAN DFPT Γ-point phonons, permittivity and Born charges with their ground state (8 atoms, 160 k-points, further k-points of its own for the field's response): 16 s on 16 vCPUs (AMD EPYC).", "pydefect, finite-size charge corrections, 37 runs: 2 to 3 s each on 4 vCPUs (AMD EPYC), summing to 83 s.", "Its runs, timed or not, include those on the perfect crystal, and any on an element, but not those behind its hull of competing phases."]}}